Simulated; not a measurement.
{"formula": "C7H8O3", "space_group": "P-1", "property": "band gap", "method": {"name": "HSE06, without phonons or spin–orbit coupling, but for the values that name the coupling", "program": "dft", "known_error": "In our tests on crystals of molecules or rare-gas atoms, HSE06's gap was 2 to 4.6 eV narrower than our G₀W₀'s and 3.8 narrower than one measured band gap, though 0.3 above one edge of absorption."}, "notes": ["Coordinates of k are in the reciprocal axes of the conventional cell."], "values": {"band_gap_eV": 4.16, "gap_type": "indirect, but nearly direct", "valence_top_at": "zone-boundary point k = (0, 0.5, 0.5)", "conduction_bottom_at": "zone-boundary point k = (0.5, 0.5, 0)", "least_direct_gap_eV": 4.18, "least_direct_gap_at": "zone-boundary point k = (0.5, 0.5, 0)", "band_gap_with_spin_orbit_eV": 4.16}, "structure": {"cell": {"a": 7.006, "b": 7.344, "c": 7.529, "alpha": 60.94, "beta": 66.88, "gamma": 74.44}, "sites": [["C", "2i", 0.0365, 0.1857, 0.1775], ["C", "2i", 0.1309, 0.2763, 0.9645], ["C", "2i", 0.1536, 0.7446, 0.1116], ["C", "2i", 0.1696, 0.8769, 0.7393], ["C", "2i", 0.2379, 0.684, 0.2876], ["C", "2i", 0.2589, 0.8401, 0.8987], ["C", "2i", 0.3562, 0.4653, 0.3408], ["H", "2i", 0.1186, 0.1526, 0.2871], ["H", "2i", 0.1096, 0.6878, 0.4279], ["H", "2i", 0.2871, 0.3241, 0.8883], ["H", "2i", 0.2548, 0.3478, 0.3923], ["H", "2i", 0.3404, 0.8002, 0.2379], ["H", "2i", 0.4205, 0.4176, 0.4694], ["H", "2i", 0.4842, 0.4622, 0.2003], ["H", "2i", 0.4899, 0.0444, 0.3196], ["O", "2i", 0.0398, 0.3142, 0.8215], ["O", "2i", 0.2684, 0.9594, 0.5442], ["O", "2i", 0.4484, 0.9, 0.8372]], "relaxed_in": "r²SCAN+rVV10", "starting_structure": "a measured one from the Crystallography Open Database"}, "ground_state": {"method": "r²SCAN+rVV10", "program": "dft", "energy_above_hull_meV_per_atom": 227, "band_gap_eV": 3.3, "magnetic_order": "none"}, "notes_on_the_results": {"notes": ["Spin–orbit coupling doesn't change the gap in r²SCAN on this structure, and so is taken not to change HSE06's.", "The remaining notes are on the crystal's structure and ground state.", "Its volume ends 10% smaller than in the measured structure from which it began. The calculation leaves out thermal and zero-point expansion."]}, "run_times": {"this_property": ["HSE06 single point with band energies (36 atoms, 3×3×3 k-mesh, bands at 8 k-points): 22 s on 16 vCPUs (AMD EPYC).", "r²SCAN single point, 2 runs (36 atoms): 5 s (36 k-points) and 11 s (150 k-points) on 16 vCPUs (AMD EPYC).", "r²SCAN single point with band energies, 2 runs (36 atoms, 36 k-points): 8 s (bands at 60 k-points) and 10 s (bands at 126 k-points) on 16 vCPUs (AMD EPYC).", "r²SCAN+SOC single point with band energies (36 atoms, 36 k-points, with a search for the band edges over many further k-points): 15 s on 16 vCPUs (AMD EPYC).", "Together these used 19 vCPU-minutes.", "Of these, the runs added for a study of the band edges with spin–orbit coupling (methods run: r²SCAN, r²SCAN+SOC) used 13 vCPU-minutes.", "A calculation may also rest on runs that weren't added for it."]}}